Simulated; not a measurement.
{"material": "amorphous La₀.₈Al₀.₂O₁.₅ on GaN", "family": "amorphous insulators on GaN and silicon carbide", "design": {"channel": "GaN", "host": "La", "guest": "Al", "share": 0.2, "nitrogen": 0}, "what": "one periodic stack of amorphous La₀.₈Al₀.₂O₁.₅ and GaN(0001), with two interfaces", "formula": "Al8Ga120La32H18N120O69", "method": "Quenched from the melt with the learned potential PET-MAD, and partly relaxed in r²SCAN with the channel's inner planes held. The barriers use this stack's line-up, HSE06 edges for the channel, and dielectric-dependent PBE0 edges for the vibrating glass. The channel is two mirrored halves, whose backs are capped with hydrogen and face each other across a gap.", "check_against_measurements": {"summary": "Barriers for holes were compared with 18 photoemission values from three groups, mostly of simple oxides on GaN. A change of insulator within one group's values was 0.63 eV off, against 1.03 eV for predicting no change, but among the metal oxides alone it was hardly better than predicting no change. Barriers for electrons failed the same check (1.6 eV off, no better than no change), and oxynitrides, the interface's own dipole and the other properties are unchecked.", "properties": {"barrier for holes": {"bar": "missed, with an error in a change of 0.63 eV, where 0.5 was allowed and predicting no change gives 1.03", "least_change_taken_as_resolved": "0.65 eV"}}, "failed": {"barrier for electrons": "an error in a change of 1.63 eV, against a bar of 0.50 and 1.60 for predicting no change"}}, "known_limit": "Against 12 measured cases on GaN and SiC, ten of this method's conduction edges were within about 0.8 eV, as often high as low. MgO's was about 3 eV too low, and that of an oxide of Al and Ti 1.5 eV too high. So a change in the barrier for electrons between insulators was no better than predicting none.", "caveats": ["By our own rule, a cell is partly crystallised if its cations' strongest Bragg peak is over half a perfect crystal's. Glassy ones have 0.15 to 0.4 of it, and some lie between.", "The hybrid's gaps of these glasses can miss those of real films by about 2 eV either way. Silica's is 9.9 eV against a measured 8.9 (Afanas'ev and Stesmans, 2000), and MgO's barriers on GaN are 2.3 eV for holes and 0.1 for electrons, against a measured 1.2 and 2.8 (Supardan and colleagues, 2019)."], "against_photoemission": "This very pair wasn't compared. In the check's La₂O₃ on GaN, the barrier for holes is 0.97 eV below one group's measured value. This design may miss by another amount.", "quench_ps": 13.8, "partly_crystallised": false, "strongest_bragg_peak_of_the_cations": 0.318, "barriers_ev": {"electrons": 1.348, "holes": 0.987}, "r2scan_gap_at_one_k_point_ev": 2.008, "largest_force_left_ev_angstrom": 0.072, "structure_from_learned_potential": {"lattice_angstrom": [[9.567, 5.524, 0.0], [-9.567, 5.524, 0.0], [0.0, 0.0, 47.48]], "sites_fractional": [["Ga", 0.0027, 0.5007, 0.5912], ["Ga", 0.169, 0.8299, 0.5908], ["Ga", 0.0078, 0.0019, 0.5921], ["Ga", 0.1694, 0.3383, 0.5939], ["Ga", 0.3459, 0.6756, 0.5923], ["Ga", 0.3351, 0.1742, 0.5898], ["Ga", 0.5005, 0.4992, 0.5818], ["Ga", 0.6757, 0.8326, 0.5935], ["Ga", 0.5045, 0.0042, 0.5933], ["Ga", 0.6662, 0.3433, 0.5895], ["Ga", 0.8365, 0.665, 0.5814], ["Ga", 0.8378, 0.1659, 0.5935], ["N", 0.1731, 0.6649, 0.5777], ["N", 0.3355, 0.0026, 0.5785], ["N", 0.1676, 0.1719, 0.5775], ["N", 0.3358, 0.504, 0.5776], ["N", 0.512, 0.8407, 0.5783], ["N", 0.5006, 0.3342, 0.5743], ["N", 0.6691, 0.6665, 0.576], ["N", 0.8384, 0.9997, 0.5788], ["N", 0.6709, 0.1736, 0.5794], ["N", 0.8385, 0.5004, 0.5752], ["N", 0.003, 0.8337, 0.5766], ["N", 0.0014, 0.3335, 0.5783], ["Ga", 0.1674, 0.6662, 0.5366], ["Ga", 0.3346, 0.0004, 0.5369], ["Ga", 0.1664, 0.168, 0.5367], ["Ga", 0.3299, 0.5001, 0.5357], ["Ga", 0.5018, 0.8348, 0.5371], ["Ga", 0.4997, 0.3312, 0.534], ["Ga", 0.6668, 0.6689, 0.5341], ["Ga", 0.8341, 0.0004, 0.5373], ["Ga", 0.6674, 0.1665, 0.5373], ["Ga", 0.8344, 0.4976, 0.5344], ["Ga", 0.0033, 0.8366, 0.5351], ["Ga", 0.9997, 0.3323, 0.5371], ["N", 0.0, 0.5, 0.5227], ["N", 0.1667, 0.8333, 0.5227], ["N", 0.0, 0.0, 0.5227], ["N", 0.1667, 0.3333, 0.5227], ["N", 0.3333, 0.6667, 0.5227], ["N", 0.3333, 0.1667, 0.5227], ["N", 0.5, 0.5, 0.5227], ["N", 0.6667, 0.8333, 0.5227], ["N", 0.5, 0.0, 0.5227], ["N", 0.6667, 0.3333, 0.5227], ["N", 0.8333, 0.6667, 0.5227], ["N", 0.8333, 0.1667, 0.5227], ["Ga", 0.0, 0.5, 0.4815], ["Ga", 0.1667, 0.8333, 0.4815], ["Ga", 0.0, 0.0, 0.4815], ["Ga", 0.1667, 0.3333, 0.4815], ["Ga", 0.3333, 0.6667, 0.4815], ["Ga", 0.3333, 0.1667, 0.4815], ["Ga", 0.5, 0.5, 0.4815], ["Ga", 0.6667, 0.8333, 0.4815], ["Ga", 0.5, 0.0, 0.4815], ["Ga", 0.6667, 0.3333, 0.4815], ["Ga", 0.8333, 0.6667, 0.4815], ["Ga", 0.8333, 0.1667, 0.4815], ["N", 0.1667, 0.6667, 0.468], ["N", 0.3333, 1.0, 0.468], ["N", 0.1667, 0.1667, 0.468], ["N", 0.3333, 0.5, 0.468], ["N", 0.5, 0.8333, 0.468], ["N", 0.5, 0.3333, 0.468], ["N", 0.6667, 0.6667, 0.468], ["N", 0.8333, 1.0, 0.468], ["N", 0.6667, 0.1667, 0.468], ["N", 0.8333, 0.5, 0.468], ["N", 0.0, 0.8333, 0.468], ["N", 1.0, 0.3333, 0.468], ["Ga", 0.1667, 0.6667, 0.4268], ["Ga", 0.3333, 1.0, 0.4268], ["Ga", 0.1667, 0.1667, 0.4268], ["Ga", 0.3333, 0.5, 0.4268], ["Ga", 0.5, 0.8333, 0.4268], ["Ga", 0.5, 0.3333, 0.4268], ["Ga", 0.6667, 0.6667, 0.4268], ["Ga", 0.8333, 1.0, 0.4268], ["Ga", 0.6667, 0.1667, 0.4268], ["Ga", 0.8333, 0.5, 0.4268], ["Ga", 0.0, 0.8333, 0.4268], ["Ga", 1.0, 0.3333, 0.4268], ["N", 0.0, 0.5, 0.4133], ["N", 0.1667, 0.8333, 0.4133], ["N", 0.0, 0.0, 0.4133], ["N", 0.1667, 0.3333, 0.4133], ["N", 0.3333, 0.6667, 0.4133], ["N", 0.3333, 0.1667, 0.4133], ["N", 0.5, 0.5, 0.4133], ["N", 0.6667, 0.8333, 0.4133], ["N", 0.5, 0.0, 0.4133], ["N", 0.6667, 0.3333, 0.4133], ["N", 0.8333, 0.6667, 0.4133], ["N", 0.8333, 0.1667, 0.4133], ["Ga", 0.0, 0.5, 0.3721], ["Ga", 0.1667, 0.8333, 0.3721], ["Ga", 0.0, 0.0, 0.3721], ["Ga", 0.1667, 0.3333, 0.3721], ["Ga", 0.3333, 0.6667, 0.3721], ["Ga", 0.3333, 0.1667, 0.3721], ["Ga", 0.5, 0.5, 0.3721], ["Ga", 0.6667, 0.8333, 0.3721], ["Ga", 0.5, 0.0, 0.3721], ["Ga", 0.6667, 0.3333, 0.3721], ["Ga", 0.8333, 0.6667, 0.3721], ["Ga", 0.8333, 0.1667, 0.3721], ["N", 0.1667, 0.6667, 0.3586], ["N", 0.3333, 1.0, 0.3586], ["N", 0.1667, 0.1667, 0.3586], ["N", 0.3333, 0.5, 0.3586], ["N", 0.5, 0.8333, 0.3586], ["N", 0.5, 0.3333, 0.3586], ["N", 0.6667, 0.6667, 0.3586], ["N", 0.8333, 1.0, 0.3586], ["N", 0.6667, 0.1667, 0.3586], ["N", 0.8333, 0.5, 0.3586], ["N", 0.0, 0.8333, 0.3586], ["N", 1.0, 0.3333, 0.3586], ["H", 0.3333, 1.0, 0.3372], ["H", 0.1667, 0.1667, 0.3372], ["H", 0.3333, 0.5, 0.3372], ["H", 0.5, 0.8333, 0.3372], ["H", 0.6667, 0.6667, 0.3372], ["H", 0.6667, 0.1667, 0.3372], ["H", 0.8333, 0.5, 0.3372], ["H", 0.0, 0.8333, 0.3372], ["H", 1.0, 0.3333, 0.3372], ["Ga", 0.0011, 0.4907, 0.9976], ["Ga", 0.17, 0.8325, 0.9998], ["Ga", 0.9957, 0.9966, 0.0128], ["Ga", 0.1565, 0.3222, 0.9968], ["Ga", 0.3357, 0.669, 0.9981], ["Ga", 0.3324, 0.1622, 0.0], ["Ga", 0.4904, 0.4907, 0.9998], ["Ga", 0.6691, 0.8227, 0.0003], ["Ga", 0.499, 0.0002, 0.0004], ["Ga", 0.6705, 0.3395, 0.998], ["Ga", 0.8396, 0.6656, 0.9998], ["Ga", 0.8233, 0.1569, 0.9989], ["N", 0.166, 0.6625, 0.0122], ["N", 0.3325, 0.9976, 0.0143], ["N", 0.166, 0.165, 0.0139], ["N", 0.3233, 0.4936, 0.012], ["N", 0.5043, 0.8326, 0.0129], ["N", 0.4981, 0.3289, 0.0131], ["N", 0.6651, 0.655, 0.0134], ["N", 0.8271, 0.9944, 0.015], ["N", 0.665, 0.1694, 0.013], ["N", 0.8394, 0.4993, 0.0128], ["N", 0.0016, 0.8314, 0.0151], ["N", 0.9938, 0.3224, 0.0125], ["Ga", 0.1666, 0.6652, 0.0538], ["Ga", 0.3334, 0.9997, 0.0549], ["Ga", 0.1709, 0.1709, 0.0558], ["Ga", 0.3317, 0.4995, 0.0537], ["Ga", 0.4999, 0.833, 0.0542], ["Ga", 0.5011, 0.3333, 0.0542], ["Ga", 0.6665, 0.6647, 0.0545], ["Ga", 0.8287, 0.9999, 0.0564], ["Ga", 0.6663, 0.1679, 0.0541], ["Ga", 0.8343, 0.499, 0.054], ["Ga", 0.0003, 0.8292, 0.0564], ["Ga", 0.9995, 0.3322, 0.0538], ["N", 0.0, 0.5, 0.0682], ["N", 0.1667, 0.8333, 0.0682], ["N", 0.0, 0.0, 0.0682], ["N", 0.1667, 0.3333, 0.0682], ["N", 0.3333, 0.6667, 0.0682], ["N", 0.3333, 0.1667, 0.0682], ["N", 0.5, 0.5, 0.0682], ["N", 0.6667, 0.8333, 0.0682], ["N", 0.5, 0.0, 0.0682], ["N", 0.6667, 0.3333, 0.0682], ["N", 0.8333, 0.6667, 0.0682], ["N", 0.8333, 0.1667, 0.0682], ["Ga", 0.0, 0.5, 0.1094], ["Ga", 0.1667, 0.8333, 0.1094], ["Ga", 0.0, 0.0, 0.1094], ["Ga", 0.1667, 0.3333, 0.1094], ["Ga", 0.3333, 0.6667, 0.1094], ["Ga", 0.3333, 0.1667, 0.1094], ["Ga", 0.5, 0.5, 0.1094], ["Ga", 0.6667, 0.8333, 0.1094], ["Ga", 0.5, 0.0, 0.1094], ["Ga", 0.6667, 0.3333, 0.1094], ["Ga", 0.8333, 0.6667, 0.1094], ["Ga", 0.8333, 0.1667, 0.1094], ["N", 0.1667, 0.6667, 0.1229], ["N", 0.3333, 1.0, 0.1229], ["N", 0.1667, 0.1667, 0.1229], ["N", 0.3333, 0.5, 0.1229], ["N", 0.5, 0.8333, 0.1229], ["N", 0.5, 0.3333, 0.1229], ["N", 0.6667, 0.6667, 0.1229], ["N", 0.8333, 1.0, 0.1229], ["N", 0.6667, 0.1667, 0.1229], ["N", 0.8333, 0.5, 0.1229], ["N", 0.0, 0.8333, 0.1229], ["N", 1.0, 0.3333, 0.1229], ["Ga", 0.1667, 0.6667, 0.1641], ["Ga", 0.3333, 1.0, 0.1641], ["Ga", 0.1667, 0.1667, 0.1641], ["Ga", 0.3333, 0.5, 0.1641], ["Ga", 0.5, 0.8333, 0.1641], ["Ga", 0.5, 0.3333, 0.1641], ["Ga", 0.6667, 0.6667, 0.1641], ["Ga", 0.8333, 1.0, 0.1641], ["Ga", 0.6667, 0.1667, 0.1641], ["Ga", 0.8333, 0.5, 0.1641], ["Ga", 0.0, 0.8333, 0.1641], ["Ga", 1.0, 0.3333, 0.1641], ["N", 0.0, 0.5, 0.1776], ["N", 0.1667, 0.8333, 0.1776], ["N", 0.0, 0.0, 0.1776], ["N", 0.1667, 0.3333, 0.1776], ["N", 0.3333, 0.6667, 0.1776], ["N", 0.3333, 0.1667, 0.1776], ["N", 0.5, 0.5, 0.1776], ["N", 0.6667, 0.8333, 0.1776], ["N", 0.5, 0.0, 0.1776], ["N", 0.6667, 0.3333, 0.1776], ["N", 0.8333, 0.6667, 0.1776], ["N", 0.8333, 0.1667, 0.1776], ["Ga", 0.0, 0.5, 0.2188], ["Ga", 0.1667, 0.8333, 0.2188], ["Ga", 0.0, 0.0, 0.2188], ["Ga", 0.1667, 0.3333, 0.2188], ["Ga", 0.3333, 0.6667, 0.2188], ["Ga", 0.3333, 0.1667, 0.2188], ["Ga", 0.5, 0.5, 0.2188], ["Ga", 0.6667, 0.8333, 0.2188], ["Ga", 0.5, 0.0, 0.2188], ["Ga", 0.6667, 0.3333, 0.2188], ["Ga", 0.8333, 0.6667, 0.2188], ["Ga", 0.8333, 0.1667, 0.2188], ["N", 0.1667, 0.6667, 0.2323], ["N", 0.3333, 1.0, 0.2323], ["N", 0.1667, 0.1667, 0.2323], ["N", 0.3333, 0.5, 0.2323], ["N", 0.5, 0.8333, 0.2323], ["N", 0.5, 0.3333, 0.2323], ["N", 0.6667, 0.6667, 0.2323], ["N", 0.8333, 1.0, 0.2323], ["N", 0.6667, 0.1667, 0.2323], ["N", 0.8333, 0.5, 0.2323], ["N", 0.0, 0.8333, 0.2323], ["N", 1.0, 0.3333, 0.2323], ["H", 0.3333, 1.0, 0.2538], ["H", 0.1667, 0.1667, 0.2538], ["H", 0.3333, 0.5, 0.2538], ["H", 0.5, 0.8333, 0.2538], ["H", 0.6667, 0.6667, 0.2538], ["H", 0.6667, 0.1667, 0.2538], ["H", 0.8333, 0.5, 0.2538], ["H", 0.0, 0.8333, 0.2538], ["H", 1.0, 0.3333, 0.2538], ["O", 0.7419, 0.7872, 0.8427], ["La", 0.3638, 0.4402, 0.8003], ["La", 0.3057, 0.4976, 0.9345], ["La", 0.7817, 0.0192, 0.8269], ["La", 0.5707, 0.8709, 0.659], ["Al", 0.5595, 0.0814, 0.8731], ["O", 0.691, 0.8062, 0.9623], ["Al", 0.9569, 0.3107, 0.7148], ["O", 0.1575, 0.8463, 0.9622], ["O", 0.2792, 0.1978, 0.8138], ["O", 0.0738, 0.8997, 0.8037], ["La", 0.9284, 0.7567, 0.6564], ["La", 0.5221, 0.6883, 0.8647], ["O", 0.0125, 0.4687, 0.9587], ["O", 0.7316, 0.1845, 0.7974], ["O", 0.7392, 0.5502, 0.6817], ["O", 0.5334, 0.3691, 0.9006], ["O", 0.9525, 0.0404, 0.9113], ["O", 0.1731, 0.3607, 0.6318], ["O", 0.7875, 0.1094, 0.9614], ["La", 0.3268, 0.878, 0.7183], ["O", 0.4922, 0.007, 0.9619], ["O", 0.7837, 0.7258, 0.7631], ["O", 0.5023, 0.0065, 0.6322], ["O", 0.9501, 0.1516, 0.7072], ["O", 0.4773, 0.6342, 0.7653], ["O", 0.1543, 0.8111, 0.6287], ["O", 0.5325, 0.6785, 0.912], ["O", 0.3825, 0.722, 0.6904], ["O", 0.9729, 0.5021, 0.6295], ["Al", 0.6074, 0.1973, 0.7035], ["O", 0.4602, 0.4455, 0.7104], ["O", 0.0063, 0.0925, 0.7805], ["Al", 0.0976, 0.0689, 0.8101], ["O", 0.8339, 0.496, 0.8323], ["O", 0.3765, 0.6954, 0.6304], ["Al", 0.237, 0.8747, 0.8888], ["O", 0.6553, 0.8901, 0.7884], ["O", 0.1533, 0.7962, 0.6828], ["O", 0.3987, 0.0253, 0.8903], ["O", 0.3587, 0.6903, 0.9593], ["O", 0.1317, 0.8426, 0.8585], ["O", 0.7935, 0.2931, 0.704], ["La", 0.319, 0.2101, 0.7285], ["La", 0.1537, 0.5373, 0.8614], ["La", 0.383, 0.7805, 0.7921], ["O", 0.1223, 0.9048, 0.9102], ["O", 0.4619, 0.4767, 0.9612], ["La", 0.0481, 0.1627, 0.6598], ["O", 0.9729, 0.4345, 0.8923], ["O", 0.0367, 0.9893, 0.6296], ["O", 0.3511, 0.9475, 0.8167], ["O", 0.237, 0.6966, 0.7497], ["O", 0.1271, 0.2806, 0.9579], ["O", 0.2309, 0.3355, 0.7539], ["La", 0.6819, 0.4984, 0.7337], ["O", 0.101, 0.4411, 0.6967], ["O", 0.2492, 0.1703, 0.6838], ["La", 0.924, 0.2454, 0.928], ["O", 0.8733, 0.5307, 0.7615], ["La", 0.1804, 0.6178, 0.6576], ["La", 0.4996, 0.1865, 0.9362], ["O", 0.0047, 0.0601, 0.8408], ["La", 0.6711, 0.5926, 0.9369], ["La", 0.9228, 0.4192, 0.796], ["La", 0.3202, 0.5482, 0.7244], ["Al", 0.6514, 0.7725, 0.7626], ["La", 0.6921, 0.0718, 0.7515], ["O", 0.5586, 0.0219, 0.7012], ["O", 0.5181, 0.4824, 0.841], ["La", 0.7279, 0.6033, 0.8127], ["O", 0.1642, 0.9599, 0.7375], ["O", 0.9534, 0.3008, 0.7524], ["La", 0.0533, 0.7539, 0.7648], ["O", 0.8759, 0.6913, 0.9616], ["O", 0.6728, 0.3718, 0.9595], ["La", 0.0368, 0.6577, 0.9335], ["O", 0.126, 0.6841, 0.807], ["O", 0.3587, 0.6251, 0.8285], ["O", 0.5514, 0.2431, 0.7339], ["O", 0.284, 0.4454, 0.8806], ["La", 0.5765, 0.887, 0.9384], ["O", 0.2353, 0.7156, 0.8944], ["O", 0.3065, 0.1523, 0.9614], ["La", 0.3716, 0.2887, 0.8679], ["La", 0.3048, 0.0269, 0.6526], ["La", 0.5103, 0.4171, 0.6608], ["La", 0.9432, 0.8803, 0.8778], ["La", 0.7817, 0.3233, 0.6514], ["O", 0.6678, 0.4107, 0.6251], ["La", 0.9377, 0.9583, 0.7278], ["O", 0.1071, 0.3689, 0.8028], ["O", 0.5448, 0.2391, 0.6738], ["O", 0.6843, 0.1784, 0.9001], ["La", 0.5036, 0.1726, 0.8016], ["O", 0.5627, 0.4185, 0.7833], ["O", 0.5971, 0.9539, 0.859], ["Al", 0.071, 0.2681, 0.7719], ["O", 0.8374, 0.1603, 0.6326], ["O", 0.9295, 0.9112, 0.6835], ["O", 0.5616, 0.2119, 0.8497], ["O", 0.6902, 0.7949, 0.6306], ["Al", 0.1734, 0.8468, 0.8239], ["O", 0.6952, 0.8765, 0.7323], ["O", 0.3612, 0.2187, 0.6271], ["La", 0.7563, 0.414, 0.8786], ["O", 0.4691, 0.9836, 0.7627], ["O", 0.8399, 0.6402, 0.8989], ["La", 0.0791, 0.0085, 0.9484]]}, "structure_after_r2scan": {"lattice_angstrom": [[9.567, 5.524, 0.0], [-9.567, 5.524, 0.0], [0.0, 0.0, 47.48]], "sites_fractional": [["Ga", 0.0019, 0.5021, 0.5911], ["Ga", 0.1681, 0.8298, 0.5911], ["Ga", 0.0069, 0.0018, 0.5924], ["Ga", 0.1687, 0.3392, 0.5944], ["Ga", 0.3457, 0.6757, 0.5927], ["Ga", 0.3343, 0.1755, 0.5897], ["Ga", 0.5011, 0.4997, 0.5832], ["Ga", 0.674, 0.8347, 0.5937], ["Ga", 0.5033, 0.0042, 0.5933], ["Ga", 0.665, 0.3443, 0.5898], ["Ga", 0.834, 0.6639, 0.5827], ["Ga", 0.8367, 0.1685, 0.5944], ["N", 0.1731, 0.6657, 0.5777], ["N", 0.3344, 0.0034, 0.5785], ["N", 0.1663, 0.1726, 0.5775], ["N", 0.3358, 0.504, 0.5779], ["N", 0.5104, 0.8412, 0.5781], ["N", 0.5002, 0.335, 0.5743], ["N", 0.6683, 0.668, 0.5763], ["N", 0.8382, 0.0023, 0.5791], ["N", 0.6699, 0.1744, 0.5796], ["N", 0.8374, 0.5007, 0.5751], ["N", 0.0014, 0.8329, 0.5769], ["N", 0.001, 0.3347, 0.5785], ["Ga", 0.1676, 0.6662, 0.5368], ["Ga", 0.3343, 0.0005, 0.5371], ["Ga", 0.1661, 0.1681, 0.5369], ["Ga", 0.3302, 0.5, 0.5362], ["Ga", 0.5015, 0.8349, 0.5372], ["Ga", 0.4998, 0.3317, 0.5342], ["Ga", 0.6667, 0.6689, 0.5346], ["Ga", 0.8342, 0.0012, 0.5377], ["Ga", 0.6674, 0.1668, 0.5377], ["Ga", 0.8344, 0.4982, 0.5347], ["Ga", 0.0027, 0.8361, 0.5356], ["Ga", 0.9997, 0.3325, 0.5375], ["N", 0.0, 0.5, 0.5227], ["N", 0.1667, 0.8333, 0.5227], ["N", 0.0, 0.0, 0.5227], ["N", 0.1667, 0.3333, 0.5227], ["N", 0.3333, 0.6667, 0.5227], ["N", 0.3333, 0.1667, 0.5227], ["N", 0.5, 0.5, 0.5227], ["N", 0.6667, 0.8333, 0.5227], ["N", 0.5, 0.0, 0.5227], ["N", 0.6667, 0.3333, 0.5227], ["N", 0.8333, 0.6667, 0.5227], ["N", 0.8333, 0.1667, 0.5227], ["Ga", 0.0, 0.5, 0.4815], ["Ga", 0.1667, 0.8333, 0.4815], ["Ga", 0.0, 0.0, 0.4815], ["Ga", 0.1667, 0.3333, 0.4815], ["Ga", 0.3333, 0.6667, 0.4815], ["Ga", 0.3333, 0.1667, 0.4815], ["Ga", 0.5, 0.5, 0.4815], ["Ga", 0.6667, 0.8333, 0.4815], ["Ga", 0.5, 0.0, 0.4815], ["Ga", 0.6667, 0.3333, 0.4815], ["Ga", 0.8333, 0.6667, 0.4815], ["Ga", 0.8333, 0.1667, 0.4815], ["N", 0.1667, 0.6667, 0.468], ["N", 0.3333, 1.0, 0.468], ["N", 0.1667, 0.1667, 0.468], ["N", 0.3333, 0.5, 0.468], ["N", 0.5, 0.8333, 0.468], ["N", 0.5, 0.3333, 0.468], ["N", 0.6667, 0.6667, 0.468], ["N", 0.8333, 1.0, 0.468], ["N", 0.6667, 0.1667, 0.468], ["N", 0.8333, 0.5, 0.468], ["N", 0.0, 0.8333, 0.468], ["N", 1.0, 0.3333, 0.468], ["Ga", 0.1667, 0.6667, 0.4268], ["Ga", 0.3333, 1.0, 0.4268], ["Ga", 0.1667, 0.1667, 0.4268], ["Ga", 0.3333, 0.5, 0.4268], ["Ga", 0.5, 0.8333, 0.4268], ["Ga", 0.5, 0.3333, 0.4268], ["Ga", 0.6667, 0.6667, 0.4268], ["Ga", 0.8333, 1.0, 0.4268], ["Ga", 0.6667, 0.1667, 0.4268], ["Ga", 0.8333, 0.5, 0.4268], ["Ga", 0.0, 0.8333, 0.4268], ["Ga", 1.0, 0.3333, 0.4268], ["N", 0.0, 0.5, 0.4133], ["N", 0.1667, 0.8333, 0.4133], ["N", 0.0, 0.0, 0.4133], ["N", 0.1667, 0.3333, 0.4133], ["N", 0.3333, 0.6667, 0.4133], ["N", 0.3333, 0.1667, 0.4133], ["N", 0.5, 0.5, 0.4133], ["N", 0.6667, 0.8333, 0.4133], ["N", 0.5, 0.0, 0.4133], ["N", 0.6667, 0.3333, 0.4133], ["N", 0.8333, 0.6667, 0.4133], ["N", 0.8333, 0.1667, 0.4133], ["Ga", 0.0, 0.5, 0.3721], ["Ga", 0.1667, 0.8333, 0.3721], ["Ga", 0.0, 0.0, 0.3721], ["Ga", 0.1667, 0.3333, 0.3721], ["Ga", 0.3333, 0.6667, 0.3721], ["Ga", 0.3333, 0.1667, 0.3721], ["Ga", 0.5, 0.5, 0.3721], ["Ga", 0.6667, 0.8333, 0.3721], ["Ga", 0.5, 0.0, 0.3721], ["Ga", 0.6667, 0.3333, 0.3721], ["Ga", 0.8333, 0.6667, 0.3721], ["Ga", 0.8333, 0.1667, 0.3721], ["N", 0.1667, 0.6667, 0.3586], ["N", 0.3333, 1.0, 0.3586], ["N", 0.1667, 0.1667, 0.3586], ["N", 0.3333, 0.5, 0.3586], ["N", 0.5, 0.8333, 0.3586], ["N", 0.5, 0.3333, 0.3586], ["N", 0.6667, 0.6667, 0.3586], ["N", 0.8333, 1.0, 0.3586], ["N", 0.6667, 0.1667, 0.3586], ["N", 0.8333, 0.5, 0.3586], ["N", 0.0, 0.8333, 0.3586], ["N", 1.0, 0.3333, 0.3586], ["H", 0.3333, 1.0, 0.3372], ["H", 0.1667, 0.1667, 0.3372], ["H", 0.3333, 0.5, 0.3372], ["H", 0.5, 0.8333, 0.3372], ["H", 0.6667, 0.6667, 0.3372], ["H", 0.6667, 0.1667, 0.3372], ["H", 0.8333, 0.5, 0.3372], ["H", 0.0, 0.8333, 0.3372], ["H", 1.0, 0.3333, 0.3372], ["Ga", 0.001, 0.4927, 0.9978], ["Ga", 0.1683, 0.8329, 0.9998], ["Ga", 0.995, 0.9979, 0.0126], ["Ga", 0.1554, 0.3236, 0.9965], ["Ga", 0.3349, 0.6711, 0.9988], ["Ga", 0.3311, 0.1631, 0.9999], ["Ga", 0.4879, 0.4917, 0.9995], ["Ga", 0.6664, 0.8244, 0.0001], ["Ga", 0.4982, 0.0022, 0.0007], ["Ga", 0.6686, 0.3404, 0.9981], ["Ga", 0.8367, 0.6665, 0.9998], ["Ga", 0.823, 0.1598, 0.9988], ["N", 0.1649, 0.6639, 0.0127], ["N", 0.3309, 0.9985, 0.0145], ["N", 0.1651, 0.1663, 0.014], ["N", 0.3219, 0.495, 0.0122], ["N", 0.5033, 0.8349, 0.0133], ["N", 0.4964, 0.3304, 0.0132], ["N", 0.6629, 0.6564, 0.0133], ["N", 0.8266, 0.9961, 0.0147], ["N", 0.6648, 0.1713, 0.0133], ["N", 0.8384, 0.5006, 0.0128], ["N", 0.9998, 0.8323, 0.0152], ["N", 0.9932, 0.324, 0.0126], ["Ga", 0.1663, 0.6654, 0.0538], ["Ga", 0.3332, 0.9998, 0.0548], ["Ga", 0.1709, 0.1714, 0.0556], ["Ga", 0.3314, 0.4997, 0.0535], ["Ga", 0.4997, 0.8334, 0.0542], ["Ga", 0.5007, 0.3336, 0.0541], ["Ga", 0.6659, 0.6645, 0.0542], ["Ga", 0.8283, 1.0, 0.056], ["Ga", 0.6663, 0.1682, 0.054], ["Ga", 0.8342, 0.4991, 0.0538], ["Ga", 0.0001, 0.8294, 0.0561], ["Ga", 0.9994, 0.3325, 0.0536], ["N", 0.0, 0.5, 0.0682], ["N", 0.1667, 0.8333, 0.0682], ["N", 0.0, 0.0, 0.0682], ["N", 0.1667, 0.3333, 0.0682], ["N", 0.3333, 0.6667, 0.0682], ["N", 0.3333, 0.1667, 0.0682], ["N", 0.5, 0.5, 0.0682], ["N", 0.6667, 0.8333, 0.0682], ["N", 0.5, 0.0, 0.0682], ["N", 0.6667, 0.3333, 0.0682], ["N", 0.8333, 0.6667, 0.0682], ["N", 0.8333, 0.1667, 0.0682], ["Ga", 0.0, 0.5, 0.1094], ["Ga", 0.1667, 0.8333, 0.1094], ["Ga", 0.0, 0.0, 0.1094], ["Ga", 0.1667, 0.3333, 0.1094], ["Ga", 0.3333, 0.6667, 0.1094], ["Ga", 0.3333, 0.1667, 0.1094], ["Ga", 0.5, 0.5, 0.1094], ["Ga", 0.6667, 0.8333, 0.1094], ["Ga", 0.5, 0.0, 0.1094], ["Ga", 0.6667, 0.3333, 0.1094], ["Ga", 0.8333, 0.6667, 0.1094], ["Ga", 0.8333, 0.1667, 0.1094], ["N", 0.1667, 0.6667, 0.1229], ["N", 0.3333, 1.0, 0.1229], ["N", 0.1667, 0.1667, 0.1229], ["N", 0.3333, 0.5, 0.1229], ["N", 0.5, 0.8333, 0.1229], ["N", 0.5, 0.3333, 0.1229], ["N", 0.6667, 0.6667, 0.1229], ["N", 0.8333, 1.0, 0.1229], ["N", 0.6667, 0.1667, 0.1229], ["N", 0.8333, 0.5, 0.1229], ["N", 0.0, 0.8333, 0.1229], ["N", 1.0, 0.3333, 0.1229], ["Ga", 0.1667, 0.6667, 0.1641], ["Ga", 0.3333, 1.0, 0.1641], ["Ga", 0.1667, 0.1667, 0.1641], ["Ga", 0.3333, 0.5, 0.1641], ["Ga", 0.5, 0.8333, 0.1641], ["Ga", 0.5, 0.3333, 0.1641], ["Ga", 0.6667, 0.6667, 0.1641], ["Ga", 0.8333, 1.0, 0.1641], ["Ga", 0.6667, 0.1667, 0.1641], ["Ga", 0.8333, 0.5, 0.1641], ["Ga", 0.0, 0.8333, 0.1641], ["Ga", 1.0, 0.3333, 0.1641], ["N", 0.0, 0.5, 0.1776], ["N", 0.1667, 0.8333, 0.1776], ["N", 0.0, 0.0, 0.1776], ["N", 0.1667, 0.3333, 0.1776], ["N", 0.3333, 0.6667, 0.1776], ["N", 0.3333, 0.1667, 0.1776], ["N", 0.5, 0.5, 0.1776], ["N", 0.6667, 0.8333, 0.1776], ["N", 0.5, 0.0, 0.1776], ["N", 0.6667, 0.3333, 0.1776], ["N", 0.8333, 0.6667, 0.1776], ["N", 0.8333, 0.1667, 0.1776], ["Ga", 0.0, 0.5, 0.2188], ["Ga", 0.1667, 0.8333, 0.2188], ["Ga", 0.0, 0.0, 0.2188], ["Ga", 0.1667, 0.3333, 0.2188], ["Ga", 0.3333, 0.6667, 0.2188], ["Ga", 0.3333, 0.1667, 0.2188], ["Ga", 0.5, 0.5, 0.2188], ["Ga", 0.6667, 0.8333, 0.2188], ["Ga", 0.5, 0.0, 0.2188], ["Ga", 0.6667, 0.3333, 0.2188], ["Ga", 0.8333, 0.6667, 0.2188], ["Ga", 0.8333, 0.1667, 0.2188], ["N", 0.1667, 0.6667, 0.2323], ["N", 0.3333, 1.0, 0.2323], ["N", 0.1667, 0.1667, 0.2323], ["N", 0.3333, 0.5, 0.2323], ["N", 0.5, 0.8333, 0.2323], ["N", 0.5, 0.3333, 0.2323], ["N", 0.6667, 0.6667, 0.2323], ["N", 0.8333, 1.0, 0.2323], ["N", 0.6667, 0.1667, 0.2323], ["N", 0.8333, 0.5, 0.2323], ["N", 0.0, 0.8333, 0.2323], ["N", 1.0, 0.3333, 0.2323], ["H", 0.3333, 1.0, 0.2538], ["H", 0.1667, 0.1667, 0.2538], ["H", 0.3333, 0.5, 0.2538], ["H", 0.5, 0.8333, 0.2538], ["H", 0.6667, 0.6667, 0.2538], ["H", 0.6667, 0.1667, 0.2538], ["H", 0.8333, 0.5, 0.2538], ["H", 0.0, 0.8333, 0.2538], ["H", 1.0, 0.3333, 0.2538], ["O", 0.7417, 0.7878, 0.8423], ["La", 0.3533, 0.4409, 0.8003], ["La", 0.2969, 0.5077, 0.9343], ["La", 0.7802, 0.0186, 0.8259], ["La", 0.5651, 0.8704, 0.66], ["Al", 0.5622, 0.0808, 0.8737], ["O", 0.6827, 0.8096, 0.9623], ["Al", 0.9494, 0.3081, 0.715], ["O", 0.1506, 0.842, 0.9624], ["O", 0.2732, 0.1985, 0.8151], ["O", 0.0659, 0.8983, 0.8069], ["La", 0.9275, 0.7541, 0.6576], ["La", 0.5211, 0.6946, 0.864], ["O", 0.0152, 0.4741, 0.9591], ["O", 0.7233, 0.1854, 0.7982], ["O", 0.7401, 0.544, 0.6825], ["O", 0.5277, 0.3726, 0.9012], ["O", 0.9474, 0.0347, 0.9115], ["O", 0.1706, 0.3615, 0.6324], ["O", 0.7897, 0.1173, 0.9613], ["La", 0.3087, 0.8752, 0.7182], ["O", 0.4921, 0.0135, 0.9626], ["O", 0.7695, 0.7295, 0.7617], ["O", 0.4983, 0.0031, 0.632], ["O", 0.9628, 0.1601, 0.7074], ["O", 0.4653, 0.6356, 0.7651], ["O", 0.1573, 0.8112, 0.6289], ["O", 0.5263, 0.6838, 0.9116], ["O", 0.3703, 0.7208, 0.6908], ["O", 0.9716, 0.5098, 0.6291], ["Al", 0.5962, 0.1943, 0.7024], ["O", 0.4506, 0.4477, 0.7096], ["O", 0.9973, 0.0899, 0.7822], ["Al", 0.0927, 0.0701, 0.8114], ["O", 0.8232, 0.4952, 0.8324], ["O", 0.3756, 0.692, 0.6306], ["Al", 0.239, 0.8699, 0.8907], ["O", 0.642, 0.8902, 0.7882], ["O", 0.136, 0.791, 0.683], ["O", 0.4063, 0.0099, 0.8931], ["O", 0.3581, 0.6975, 0.9604], ["O", 0.1281, 0.8153, 0.8607], ["O", 0.7812, 0.2781, 0.7046], ["La", 0.307, 0.209, 0.7286], ["La", 0.1489, 0.5513, 0.8622], ["La", 0.3737, 0.7829, 0.792], ["O", 0.129, 0.9152, 0.9096], ["O", 0.4553, 0.4805, 0.9613], ["La", 0.0415, 0.159, 0.6596], ["O", 0.9667, 0.4388, 0.8933], ["O", 0.0396, 0.9904, 0.6298], ["O", 0.3433, 0.9449, 0.8196], ["O", 0.2261, 0.6972, 0.75], ["O", 0.1256, 0.2843, 0.9578], ["O", 0.2203, 0.3338, 0.7544], ["La", 0.6703, 0.4977, 0.7335], ["O", 0.0866, 0.4461, 0.697], ["O", 0.2485, 0.1677, 0.6831], ["La", 0.921, 0.243, 0.9264], ["O", 0.8572, 0.5362, 0.7649], ["La", 0.1778, 0.6163, 0.6573], ["La", 0.4958, 0.1887, 0.9355], ["O", 0.0023, 0.0623, 0.8423], ["La", 0.6625, 0.5964, 0.9366], ["La", 0.9155, 0.4187, 0.7968], ["La", 0.3074, 0.5479, 0.7247], ["Al", 0.6377, 0.7763, 0.7616], ["La", 0.6757, 0.0788, 0.7523], ["O", 0.5334, 0.0166, 0.6999], ["O", 0.512, 0.4864, 0.8406], ["La", 0.7197, 0.6022, 0.8109], ["O", 0.1471, 0.9604, 0.7382], ["O", 0.942, 0.2968, 0.7526], ["La", 0.0426, 0.7567, 0.766], ["O", 0.8679, 0.6939, 0.9619], ["O", 0.6663, 0.372, 0.96], ["La", 0.0253, 0.6531, 0.9333], ["O", 0.1173, 0.6822, 0.8073], ["O", 0.3502, 0.6285, 0.8292], ["O", 0.5412, 0.2447, 0.7322], ["O", 0.2728, 0.4466, 0.8817], ["La", 0.5703, 0.8918, 0.9375], ["O", 0.2336, 0.7105, 0.899], ["O", 0.3035, 0.1511, 0.9616], ["La", 0.3635, 0.3, 0.8682], ["La", 0.3042, 0.0273, 0.6517], ["La", 0.4975, 0.4107, 0.6608], ["La", 0.9426, 0.8787, 0.8773], ["La", 0.7836, 0.3385, 0.6528], ["O", 0.6673, 0.4217, 0.6246], ["La", 0.9217, 0.9554, 0.7275], ["O", 0.0962, 0.3645, 0.8032], ["O", 0.544, 0.2396, 0.6719], ["O", 0.6859, 0.1811, 0.9008], ["La", 0.4907, 0.1715, 0.8039], ["O", 0.5471, 0.4146, 0.7829], ["O", 0.6037, 0.9574, 0.8595], ["Al", 0.0595, 0.2641, 0.7722], ["O", 0.8367, 0.1702, 0.6334], ["O", 0.9083, 0.9062, 0.6829], ["O", 0.5555, 0.2091, 0.8516], ["O", 0.6871, 0.8022, 0.6308], ["Al", 0.1655, 0.8405, 0.8255], ["O", 0.6803, 0.8857, 0.7322], ["O", 0.3603, 0.2225, 0.6267], ["La", 0.7484, 0.4156, 0.8784], ["O", 0.452, 0.9904, 0.7641], ["O", 0.8354, 0.6425, 0.8996], ["La", 0.0746, 0.0053, 0.948]]}, "definitions": "The barrier for holes is the channel's valence edge less the insulator's, and that for electrons is the insulator's conduction edge less the channel's. By our own rule, the glass's valence edge passes over one filled level for every 20 anions, which in oxides usually puts it 0.2 to 0.7 eV under the highest, and with nitrogen can put it further. Its conduction edge passes over up to as many empty levels that are spread over fewer than ten atoms.", "run_times": ["r²SCAN and HSE06 on the channel's crystal (4 atoms): 11 s on 16 vCPUs (Intel Xeon).", "melt, quench and vibrations of the glass with PET-MAD, 6 runs (100 atoms): 1,351 to 2,062 s each on 4 vCPUs (AMD EPYC).", "r²SCAN relaxation of the glass in the DFT code, 6 runs (100 atoms): 191 to 629 s each on 16 vCPUs (AMD EPYC, Intel Xeon).", "levels of the glass in the DFT code, once with HSE06 and twice with dielectric-dependent PBE0, 6 runs (100 atoms): 270 to 634 s each on 16 vCPUs (AMD EPYC, Intel Xeon).", "melt and quench of the insulator on the channel with PET-MAD, 10 runs (277 atoms): 953 to 3,309 s each on 16 vCPUs (AMD EPYC, Intel Xeon).", "r²SCAN relaxation of the stack in the DFT code, 10 runs (367 atoms): 498 to 1,137 s each on 16 vCPUs (AMD EPYC, Intel Xeon)."]}